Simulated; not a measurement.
{"film": "amorphous In–Ga–Zn oxide (In:Ga:Zn = 3:2:1)", "defect": "an added water molecule", "series": "Water molecules in amorphous In–Ga–Zn oxide (In:Ga:Zn = 3:2:1), from site to site", "method": "Plane-wave PAW DFT in our DFT code, at the one k-point (¼, ¼, ¼) and at the film's own fixed lattice. r²SCAN found the structures, with the middle of a smooth cutoff at 330 eV in the searches and then at 540 eV. HSE06, DD-PBE0 and HISS are single points at those structures, at 510 eV. DD-PBE0 has 1/ε∞ = 0.267 of exact exchange, by the film's calculated ε∞, and HISS is a double range-separated hybrid. An even number of electrons was relaxed without spin, and then tested for a lower magnetic state in r²SCAN, but not in the hybrids. \"HSE06, relaxed\" is no single point, but has each structure converged again in HSE06. At each charge DFT relaxed starting structures about the site. Where a first round of those gave a form of the wanted sort, with an even number of electrons, a learned potential proposed more. The lowest form of that sort was taken, which needn't be the lowest in the cell. Where hops were searched, it then settled, step by step, into any lower minimum that it reaches with its charge kept, either over less than 0.2 eV or, if that minimum is no hop away, by a way no higher than its lowest hop. The film wasn't annealed about it. Only the neutral molecule was searched, whole or split into two hydroxyls. For those, each H in turn was also tried on every O within 6 Å of the chosen one, so they needn't be neighbours. The first starts lay within about 3.5 Å of the chosen O, and were followed wherever they relaxed to. No dispersion correction was added, which would lower a molecule's energy in the film. Its turning and rattling are treated as harmonic vibrations, which is crude in a wide void. A formation energy counts from the free molecule at rest. The edges are from a 2×2×2 mesh through Γ. Electrons that spread over more than a quarter of the atoms are the band's, and give no value. Atoms' charges and spins, lengths and harmonic wavenumbers are r²SCAN's, the last with all but the defect's own atoms held. A free energy adds the ideal gases, those atoms' modes and an O₂'s spin states, less the chosen O's three modes for each O of the film that those atoms include or replace, and no other change in the film's vibrations or edges. To see whether the glass itself had relaxed, each of r²SCAN's forms was undone and relaxed, which can miss a gain. A form one hop away wasn't, and may include one. It's the end of a hop that was recorded, and others may end lower. In, Ga and Zn count as bonded to O, F or N within 2.65, 2.35 and 2.5 Å, and to Cl within 0.35 more. Two anions are bonded within 2.1 Å, or 2.3 with Cl. A metal's count of O leaves out an added O₂. Its bond to O is broken or made if it passes that length by 0.15 Å on both sides. Coordinates are in Å from the middle of the defect's anions, or from the O that has most of a lone hole, as are a form's distances to the chosen site and to other forms. The film's change leaves out any atom that is added or taken out, with its bonds.", "film's_making": "The film is modelled by 8 cubic, periodic and stoichiometric cells of 174 atoms, with no surface and no hydrogen of their own. A learned potential cooled each from a melt, at 10 K/ps from 1,900 to 700 K, at no pressure. r²SCAN relaxed the cells to zero pressure, though a cube keeps a shear stress of about 1 GPa, and aged them: it put a vacancy (neutral, and +2) or a proton at each O, or a hydride beside each metal atom, relaxed, undid that and relaxed again, and kept any form that was over 0.04 eV lower with no O–O or metal–metal bond. A wider search can still find lower ones. A sputtered or ALD film isn't made so, and its structure may differ.", "known_errors": "At 30 sites of ten such defects in three compositions, r²SCAN's search was repeated with up to twice the starts and other random shakes. Of their 55 forms, 51 kept their energy within 0.05 eV. The other four differed by 0.3 to 0.5 eV (20 to 35% of r²SCAN's mean gap), two each way, so a search can miss a lower form. In cells four times as large, relaxed again in r²SCAN at the lower cutoff and with no new search, 55 formation energies moved by 0.13 eV, and 39 levels by 0.12 (root mean squares; both about 9% of that gap). Those of charged added O, of two holes and of two trapped electrons moved by up to 0.5. At the same structures, 16 r²SCAN levels differed in VASP by 0.04 eV, and 47 formation energies by 0.08 (root mean squares; 3 and 6% of that gap).", "lab_check": "No energy or level of this defect in an amorphous film was compared with a measurement, so those and their trends with composition are unchecked. In crystals, the enthalpies of making Zn(OH)₂, GaOOH and In(OH)₃ from their metals' oxides and water vapour were compared with measured ones, at 298 K and with r²SCAN's harmonic modes. HSE06's were 20% off (0.14 eV for each H₂O; a root mean square), within our bar of 0.2 eV, DD-PBE0's 19%, HISS's 18% and r²SCAN's 6%. HSE06's changes between metals were off by 97% of the measured changes (0.2 eV), which misses our bar of 50%, mostly as it binds GaOOH's water too weakly. The other hybrids' were about as far off, and r²SCAN's by 25%.", "cell": {"atoms": "In36 Ga24 Zn12 O102", "side_Å": 13.08, "film's_density_g/cm³": 6.15}, "site": "cell 8, site 127, an O that was chosen beside its cell's widest void", "cell's_gap_eV": {"r²SCAN": 1.42, "HSE06": 2.54, "DD-PBE0": 3.39, "HISS": 3.45, "HSE06, relaxed": 2.6}, "charges": [{"charge": "0", "starting_structures": "172", "it_is": "two hydroxyls", "its_anions": [{"atom": "O", "its_metals_(and_how_many_O_each_has)": "In at 2.19 Å (6 O), In at 2.27 Å (6 O), In at 2.38 Å (6 O)", "Bader_charge_e": -1.29}, {"atom": "O", "its_metals_(and_how_many_O_each_has)": "Ga at 1.96 Å (5 O), Ga at 2.02 Å (5 O)", "Bader_charge_e": -1.35}], "hydrogen": [{"nearest_O_Å": 0.993, "next_O_Å": 1.63, "between_those_O_Å": 2.6, "nearest_O's_metals": "Ga at 1.96 Å (5 O), Ga at 2.02 Å (5 O)", "other_H_Å": 4.941, "Bader_charge_e": 0.63}, {"nearest_O_Å": 0.997, "next_O_Å": 1.67, "between_those_O_Å": 2.63, "nearest_O's_metals": "In at 2.19 Å (6 O), In at 2.27 Å (6 O), In at 2.38 Å (6 O)", "other_H_Å": 4.941, "Bader_charge_e": 0.61}], "from_the_chosen_site_Å": 3.75, "film's_change": {"furthest_move": "O by 0.74 Å", "move_over_0.5_Å": "2 O", "bonds_made": "1 In–O"}, "atoms_within_3.5_Å_xyz": "O -1.36 -0.17 -0.38; Ga 0.00 -1.45 -0.22; H 0.37 0.80 1.88; O 0.73 1.97 -0.69; O -0.31 -1.60 1.70; In -0.82 1.29 -1.89; O 1.89 0.13 1.78; O -0.40 1.35 2.20; O 0.40 -1.35 -2.20; O 1.79 -1.94 -0.22; In -1.99 -0.23 1.87; H 0.44 -0.61 -2.85; Ga 2.88 -0.61 0.43; In -0.18 3.08 0.87; O -1.04 -3.02 -0.33; O -1.86 2.78 -0.67; In -2.88 -1.58 -1.09", "its_own_atoms'_wavenumbers_cm⁻¹": [3085, 3072, 1153, 1140, 1103, 752, 488, 413, 401, 337, 304, 227], "formation_energy_eV": {"r²SCAN": -0.58, "HSE06": -0.24, "DD-PBE0": -0.25, "HISS": -0.25, "HSE06, relaxed": -0.22}, "to_add_for_a_free_energy_eV": {"against": "0.01 bar of H₂O", "100 °C": 0.86}, "lowest_form_of_the_other_sort": {"it_is": "a whole molecule", "its_anions": [{"atom": "O", "its_metals_(and_how_many_O_each_has)": "Ga at 2.07 Å (5 O)", "Bader_charge_e": -1.3}], "hydrogen": [{"nearest_O_Å": 0.995, "next_O_Å": 1.72, "between_those_O_Å": 2.69, "nearest_O's_metals": "Ga at 2.07 Å (5 O)", "other_H_Å": 1.607, "Bader_charge_e": 0.61}, {"nearest_O_Å": 1.031, "next_O_Å": 1.46, "between_those_O_Å": 2.48, "nearest_O's_metals": "Ga at 2.07 Å (5 O)", "other_H_Å": 1.607, "Bader_charge_e": 0.63}], "from_the_chosen_site_Å": 2.33, "film's_change": {"furthest_move": "O by 0.64 Å", "move_over_0.5_Å": "1 O"}, "its_own_atoms'_wavenumbers_cm⁻¹": [3125, 2449, 1693, 1082, 1014, 898, 430, 248, 232], "formation_energy_eV": {"r²SCAN": -0.4, "HSE06": -0.11, "DD-PBE0": -0.13, "HISS": -0.2, "HSE06, relaxed": -0.11}, "to_add_for_a_free_energy_eV": {"against": "0.01 bar of H₂O", "100 °C": 0.85}}}], "two_hydroxyls_over_the_whole_molecule_eV": {"r²SCAN": -0.18, "HSE06": -0.13, "DD-PBE0": -0.12, "HISS": -0.06, "HSE06, relaxed": -0.12}, "note_on_the_runs": "A run of rough relaxations has up to four, with the time of all and the steps of the longest.", "run_times": ["rough r²SCAN relaxations of a search, in our DFT code, 47 runs (174 to 177 atoms): 298 to 2,671 s each on 4 vCPUs (AMD EPYC, Intel Xeon).", "relaxations with a learned potential, and not DFT (177 atoms): 7 s on one shared H100.", "r²SCAN relaxation and single point, in our DFT code, 3 runs (174 to 177 atoms): 206 to 527 s each on 8 vCPUs (AMD EPYC, Intel Xeon).", "single points in HSE06, DD-PBE0, HISS, with the search for lower states, in our DFT code, 3 runs (174 to 177 atoms): 42 to 64 s each on one H100.", "HSE06 relaxation and single point, in our DFT code, 3 runs (174 to 177 atoms): 23 to 32 s each on one H100.", "r²SCAN force constants by finite differences, in our DFT code, 3 runs (174 to 177 atoms): 221 to 1,770 s each on 8 vCPUs (AMD EPYC, Intel Xeon).", "the molecule H₂O in each method, with its modes, in our DFT code (3 atoms): 161 s on 8 vCPUs (AMD EPYC).", "single points in r²SCAN, HSE06, DD-PBE0, HISS, with the search for lower states, in our DFT code (174 atoms): 135 s on one H100.", "single points in HSE06, with the search for lower states, in our DFT code (174 atoms): 41 s on one H100."]}